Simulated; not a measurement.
{"material": "amorphous SiO₂/largely crystalline HfO₂ with an oxide layer of 50% Sm and 50% V", "family": "dipole layers between amorphous silica and largely crystalline hafnia", "design": {"dopant": "Sm", "codopant": "V", "share": 50}, "added_cations_1e14_per_cm2": {"Sm": 3.63, "V": 3.63}, "method": "Learned potentials made this structure. NEP89 quenched the two films, and PET-MAD relaxed them, and then, with every mass set to 25 u, melted the middle of the stack at 5000 K, held it at 3200 K for 4.5 ps, cooled it to 1400 K in 9 ps and then to 100 K, and relaxed it. r²SCAN in our DFT code at 500 eV (PAW, Γ point, dipole correction) then relaxed it for up to 12 steps, towards 0.12 eV/Å. Atoms tagged 0 stayed where the potentials put them, and those tagged 2 moved as one body. The undoped stacks' and crystalline oxides' values were calculated beforehand in our DFT code, with the same PAW files. A threshold shift is the vacuum step of a blank, which is the same stack with a layer of HfO₂, less this stack's. The learned potential is poor for open 4f shells, so it melted Y in place of Sm, and only the DFT relaxation tells the two apart. There Sm is trivalent, with its 4f electrons held in the core, so their levels are left out of the gap.", "check_against_measurements": "This method missed its check: for six elements, differences between mean shifts were 0.32 V off, where 0.25 was allowed and predicting no change gives 0.44. That supports a large change's direction, and not its size. The other quantities are unchecked. No measured shift was compared for Sm. No measured shift was compared for V.", "limits": "There is no silicon channel, gate metal or fixed charge, and the layer was put at the interface by hand. The potentials have no explicit long-range electrostatics. PET-MAD's energies favour large dipoles more than r²SCAN's do, so it probably exaggerates differences between layers. The slab's free faces can set its gap. The melt's height is fixed by an assumed volume for each oxide, which the added thickness mostly repeats.", "note": "This is one small glass. Its step scatters from glass to glass by 0.6 to 1.2 V, depending on the layer, so only the mean of many is a prediction. A state's shares are as our DFT code divides it among the atoms, and another division would give other shares.", "caution": "Some of these results are doubtful; see the notes after them.", "zero_of_the_shifts": "The blank only adds HfO₂ to HfO₂, which should shift nothing, yet its vacuum step lies 0.26 ± 0.05 V from that of the stack with no layer, for an unknown cause. So the zero of these shifts is unsure by about that much, and those from the blank were mostly more negative than the measured ones. This layer's mean shift is negative from the blank and positive from the stack with no layer, so the calculation doesn't show which way it moves a threshold.", "threshold_shift_of_all_cells_V": {"mean": -0.241, "standard_error": 0.066, "cells": 127, "mean_from_the_stack_with_no_layer": 0.026}, "r2SCAN": {"vacuum_step_hafnia_less_silica_eV": -0.607, "slab_gap_eV": 1.683, "highest_filled_state_shares": {"O": 0.96, "Si": 0.0, "Hf": 0.04, "Sm": 0.0, "V": 0.0}, "lowest_empty_state_shares": {"O": 0.25, "Si": 0.01, "Hf": 0.03, "Sm": 0.01, "V": 0.71}, "threshold_shift_V": -0.161, "largest_force_left_eV_per_angstrom": 0.093, "dopants": {"Sm": {"effective_coordination_number": 6.0, "oxygen_bond_angstrom": 2.346, "share_of_its_oxygens_on_Si": 0.35, "share_of_its_oxygens_on_Hf": 0.61}, "V": {"effective_coordination_number": 4.02, "oxygen_bond_angstrom": 1.726, "share_of_its_oxygens_on_Si": 0.38, "share_of_its_oxygens_on_Hf": 0.31}}, "Si_O_Si_bridges": 41, "oxygens_on_one_Si": 14, "O_O_bonds": 0}, "structure_from_the_learned_potentials": {"cell_angstrom": [10.5, 10.5, 30.0], "elements": "O Si Si O O Si Si O O Si O O O O O O Si Si O O O O O Si O O O O O Si O O Si Si Si O O O O O Si O Si O O Si O Si O O O O O O Si Si Si O Si O Si O O O O O Si Si Si O O O O O Hf O O O O O Hf O Hf O Hf O O O O Hf O O O O O Hf O Hf Hf O Hf O O Hf Hf O O O O Hf O O Hf O O Hf Hf O Hf Hf O Hf Hf O O O Hf O O O O Hf O Hf O O Hf Hf O O O O O O O Sm O O O V O Sm O O Sm O O O O V V O O O Sm O O V", "tags": "100010010110110111110011000011111010011100101100100110011100101100100111222212212121221211222221122221211212112212211212111111212112211222111111111111111111111111111111", "positions_angstrom": [[10.475, 4.093, 10.347], [0.858, 0.258, 6.67], [0.683, 7.931, 6.323], [0.767, 7.976, 7.953], [5.827, 9.28, 15.368], [5.648, 7.048, 6.577], [1.409, 3.101, 6.736], [6.217, 3.868, 12.894], [6.904, 7.275, 5.525], [2.68, 1.836, 12.115], [10.017, 7.913, 16.821], [8.52, 2.298, 8.198], [4.147, 2.443, 12.202], [8.835, 6.169, 15.349], [2.857, 6.079, 8.042], [2.5, 8.263, 12.681], [3.319, 6.918, 16.568], [5.456, 2.497, 13.14], [9.229, 7.63, 11.172], [1.996, 8.134, 9.876], [10.346, 3.455, 6.477], [1.143, 9.414, 5.789], [0.39, 6.884, 14.101], [9.514, 9.196, 11.404], [4.306, 6.373, 5.921], [8.108, 4.556, 6.976], [7.948, 8.412, 7.609], [8.141, 2.042, 5.725], [8.148, 10.026, 11.434], [7.613, 2.556, 9.521], [8.418, 5.238, 11.617], [10.045, 5.238, 17.154], [5.44, 8.061, 10.561], [8.178, 8.204, 5.989], [7.657, 1.064, 11.711], [1.36, 10.481, 8.193], [1.685, 6.778, 5.795], [1.961, 2.606, 10.892], [6.174, 9.14, 9.568], [4.825, 8.963, 11.748], [8.206, 0.493, 6.278], [6.148, 6.028, 7.725], [9.434, 3.926, 11.582], [6.993, 0.261, 7.373], [1.782, 6.471, 16.226], [3.533, 9.557, 12.499], [1.627, 2.932, 8.323], [8.802, 3.104, 6.802], [10.312, 9.699, 10.082], [5.395, 8.51, 7.306], [6.852, 3.969, 9.228], [8.524, 2.644, 10.968], [4.294, 7.057, 10.0], [9.749, 0.4, 6.793], [2.838, 5.842, 6.448], [1.516, 3.751, 9.849], [8.123, 6.566, 10.722], [6.64, 7.079, 11.044], [6.639, 9.308, 8.042], [1.596, 1.596, 6.102], [1.712, 2.29, 15.137], [2.412, 4.269, 6.163], [2.741, 0.247, 11.711], [6.872, 1.297, 10.17], [9.667, 7.594, 5.799], [8.064, 9.692, 5.284], [2.773, 6.681, 9.551], [0.899, 9.18, 9.044], [7.376, 5.182, 8.294], [8.341, 6.12, 9.182], [9.619, 3.746, 13.147], [2.225, 5.222, 10.171], [4.563, 6.522, 22.905], [4.233, 8.272, 24.716], [3.084, 10.022, 24.29], [7.042, 4.772, 24.67], [7.784, 2.684, 15.059], [9.486, 8.275, 24.713], [7.084, 10.026, 22.71], [3.083, 8.039, 20.5], [0.42, 1.272, 23.183], [6.712, 4.653, 16.23], [5.677, 4.771, 23.191], [7.141, 4.588, 18.889], [3.087, 3.022, 24.287], [1.789, 4.778, 24.666], [5.046, 2.32, 14.701], [7.09, 6.516, 22.708], [5.652, 6.703, 19.006], [10.187, 8.268, 18.983], [4.56, 3.022, 22.897], [4.559, 10.025, 22.905], [9.811, 6.526, 22.9], [1.788, 1.272, 24.656], [9.485, 4.778, 24.716], [5.949, 2.749, 16.384], [0.92, 1.116, 21.036], [8.34, 6.522, 24.293], [5.675, 1.274, 23.195], [9.483, 1.268, 24.711], [8.338, 3.023, 24.298], [9.049, 2.364, 19.999], [1.835, 3.026, 22.704], [0.355, 2.902, 20.398], [7.965, 5.748, 17.405], [7.09, 3.023, 22.712], [1.172, 9.797, 18.742], [9.811, 3.026, 22.908], [6.972, 1.497, 17.555], [4.821, 8.467, 19.542], [9.805, 10.022, 22.895], [7.044, 8.272, 24.662], [1.852, 6.363, 20.591], [1.835, 10.019, 22.703], [1.839, 6.522, 22.703], [7.448, 3.299, 20.601], [7.175, 6.374, 20.588], [4.229, 1.277, 24.716], [3.557, 10.061, 15.888], [3.087, 6.521, 24.291], [5.718, 4.827, 20.987], [5.285, 1.095, 18.908], [4.835, 4.855, 19.086], [3.57, 8.399, 17.245], [0.596, 4.798, 21.062], [3.807, 10.455, 19.792], [0.426, 4.776, 23.189], [2.978, 4.892, 19.808], [1.792, 8.274, 24.66], [0.913, 2.702, 18.53], [0.991, 6.68, 18.863], [8.338, 10.022, 24.292], [7.041, 1.276, 24.671], [2.008, 9.908, 20.553], [0.503, 8.316, 20.925], [4.231, 4.768, 24.71], [0.424, 8.276, 23.185], [5.673, 8.274, 23.191], [6.098, 9.745, 18.712], [4.576, 0.82, 16.926], [5.98, 1.825, 20.616], [8.38, 4.927, 21.184], [9.161, 9.889, 18.301], [4.857, 3.089, 18.142], [0.068, 2.356, 15.413], [7.714, 4.85, 13.929], [1.922, 2.044, 13.544], [6.978, 7.437, 16.709], [1.595, 9.062, 15.065], [5.939, 7.595, 15.282], [2.316, 3.565, 15.849], [1.717, 4.608, 17.641], [6.713, 6.996, 13.967], [3.858, 10.145, 13.95], [7.441, 9.849, 17.011], [1.992, 0.906, 16.021], [10.406, 9.342, 12.756], [4.268, 6.964, 15.238], [5.972, 8.11, 21.085], [1.08, 8.372, 13.671], [9.088, 1.733, 14.592], [3.773, 5.664, 17.476], [8.487, 7.052, 19.112], [6.401, 1.232, 12.701], [0.133, 0.82, 17.457], [8.891, 1.217, 12.978], [8.991, 0.379, 15.645], [10.398, 6.566, 15.933]]}, "structure_after_r2SCAN": {"cell_angstrom": [10.5, 10.5, 30.0], "elements": "O Si Si O O Si Si O O Si O O O O O O Si Si O O O O O Si O O O O O Si O O Si Si Si O O O O O Si O Si O O Si O Si O O O O O O Si Si Si O Si O Si O O O O O Si Si Si O O O O O Hf O O O O O Hf O Hf O Hf O O O O Hf O O O O O Hf O Hf Hf O Hf O O Hf Hf O O O O Hf O O Hf O O Hf Hf O Hf Hf O Hf Hf O O O Hf O O O O Hf O Hf O O Hf Hf O O O O O O O Sm O O O V O Sm O O Sm O O O O V V O O O Sm O O V", "tags": "100010010110110111110011000011111010011100101100100110011100101100100111222212212121221211222221122221211212112212211212111111212112211222111111111111111111111111111111", "positions_angstrom": [[10.521, 4.035, 10.268], [0.858, 0.258, 6.67], [0.683, 7.931, 6.323], [0.767, 7.976, 7.953], [6.072, 9.383, 15.207], [5.648, 7.048, 6.577], [1.409, 3.101, 6.736], [6.395, 3.97, 12.831], [6.904, 7.275, 5.525], [2.856, 1.913, 12.059], [10.38, 8.035, 16.811], [8.52, 2.298, 8.198], [4.267, 2.634, 12.184], [9.11, 6.308, 15.392], [2.857, 6.079, 8.042], [2.603, 8.402, 12.603], [3.652, 7.016, 16.453], [5.583, 2.639, 13.118], [9.244, 7.647, 11.144], [1.996, 8.14, 9.869], [10.346, 3.455, 6.477], [1.143, 9.414, 5.789], [0.625, 6.946, 14.08], [9.521, 9.21, 11.401], [4.306, 6.373, 5.921], [8.108, 4.556, 6.976], [7.948, 8.412, 7.609], [8.141, 2.042, 5.725], [8.139, 10.016, 11.443], [7.618, 2.561, 9.519], [8.57, 5.239, 11.582], [10.355, 5.34, 17.138], [5.497, 8.025, 10.558], [8.178, 8.204, 5.989], [7.689, 1.071, 11.7], [1.36, 10.481, 8.193], [1.685, 6.778, 5.795], [2.078, 2.641, 10.854], [6.216, 9.114, 9.568], [4.977, 8.938, 11.775], [8.206, 0.493, 6.278], [6.148, 6.028, 7.725], [9.519, 3.89, 11.52], [6.993, 0.261, 7.373], [2.105, 6.589, 16.144], [3.701, 9.634, 12.46], [1.627, 2.932, 8.323], [8.802, 3.104, 6.802], [10.311, 9.715, 10.072], [5.395, 8.51, 7.306], [6.852, 3.969, 9.228], [8.544, 2.656, 10.939], [4.304, 7.082, 9.994], [9.749, 0.4, 6.793], [2.838, 5.842, 6.448], [1.574, 3.757, 9.822], [8.181, 6.545, 10.698], [6.672, 6.993, 10.991], [6.639, 9.308, 8.042], [1.596, 1.596, 6.102], [1.925, 2.385, 15.061], [2.412, 4.269, 6.163], [3.009, 0.343, 11.619], [6.891, 1.295, 10.16], [9.667, 7.594, 5.799], [8.064, 9.692, 5.284], [2.785, 6.696, 9.548], [0.899, 9.18, 9.044], [7.376, 5.182, 8.294], [8.381, 6.1, 9.154], [9.798, 3.673, 13.067], [2.241, 5.241, 10.17], [4.945, 6.6, 22.881], [4.615, 8.35, 24.692], [3.467, 10.1, 24.266], [7.424, 4.85, 24.645], [7.987, 2.688, 15.003], [9.868, 8.353, 24.689], [7.467, 10.104, 22.686], [3.446, 8.159, 20.486], [0.803, 1.35, 23.159], [7.007, 4.722, 16.232], [6.06, 4.85, 23.167], [7.482, 4.674, 18.865], [3.47, 3.1, 24.263], [2.172, 4.856, 24.642], [5.205, 2.484, 14.686], [7.473, 6.594, 22.684], [6.042, 6.829, 18.976], [10.532, 8.364, 18.958], [4.943, 3.1, 22.873], [4.941, 10.103, 22.881], [10.194, 6.604, 22.876], [2.17, 1.35, 24.632], [9.867, 4.856, 24.692], [6.204, 2.829, 16.352], [1.239, 1.188, 21.024], [8.723, 6.601, 24.269], [6.058, 1.352, 23.17], [9.865, 1.346, 24.687], [8.721, 3.101, 24.274], [9.402, 2.441, 19.928], [2.217, 3.104, 22.679], [0.683, 2.993, 20.445], [8.258, 5.885, 17.372], [7.473, 3.101, 22.688], [1.486, 9.887, 18.727], [10.193, 3.104, 22.884], [7.277, 1.636, 17.533], [5.209, 8.559, 19.575], [10.187, 10.1, 22.871], [7.426, 8.35, 24.638], [2.208, 6.489, 20.568], [2.217, 10.098, 22.679], [2.222, 6.6, 22.679], [7.805, 3.377, 20.56], [7.566, 6.441, 20.574], [4.612, 1.355, 24.692], [3.818, 10.208, 15.835], [3.469, 6.599, 24.267], [6.105, 4.924, 20.95], [5.583, 1.212, 18.9], [5.216, 4.986, 19.033], [3.853, 8.522, 17.075], [0.997, 4.896, 21.033], [4.113, 10.585, 19.769], [0.808, 4.854, 23.165], [3.401, 5.079, 19.804], [2.174, 8.352, 24.636], [1.31, 2.794, 18.611], [1.357, 6.792, 18.826], [8.721, 10.1, 24.268], [7.424, 1.355, 24.647], [2.341, 10.002, 20.53], [0.854, 8.392, 20.906], [4.614, 4.846, 24.686], [0.807, 8.354, 23.161], [6.056, 8.352, 23.167], [6.407, 9.874, 18.73], [4.934, 0.894, 16.868], [6.332, 1.926, 20.574], [8.779, 4.988, 21.136], [9.434, 9.945, 18.311], [5.121, 3.194, 18.11], [0.286, 2.465, 15.341], [7.957, 4.916, 13.949], [2.071, 2.042, 13.478], [7.194, 7.522, 16.618], [1.736, 9.227, 14.969], [6.221, 7.709, 15.148], [2.546, 3.681, 15.708], [2.086, 4.692, 17.638], [7.058, 7.14, 13.858], [4.039, 10.242, 13.895], [7.702, 9.931, 16.928], [2.276, 1.05, 15.994], [10.438, 9.365, 12.729], [4.586, 7.002, 15.107], [6.372, 8.202, 21.071], [1.203, 8.478, 13.622], [9.317, 1.798, 14.483], [4.157, 5.815, 17.409], [8.83, 7.124, 19.059], [6.455, 1.314, 12.694], [0.365, 0.988, 17.495], [8.967, 1.22, 12.912], [9.29, 0.456, 15.544], [10.72, 6.666, 15.933]]}, "notes_on_the_results": {"known_limit": "Where our DFT code holds a lanthanide's 4f shell in the core, it uses pslibrary's PAW files with an added f projector. That projector was set by agreement with VASP, so a repeat in VASP isn't wholly independent. "}, "run_times": ["melt and quench of 2 cells with the learned potential PET-MAD, 64 runs (168 atoms): 2,203 to 5,305 s each on 4 vCPUs (AMD EPYC, Intel Xeon).", "r²SCAN relaxation in our DFT code, 128 runs (168 atoms): 153 to 782 s each on 16 vCPUs (AMD EPYC, Intel Xeon).", "HSE06 single point in our DFT code, 4 runs (168 atoms): 536 to 917 s each on 16 vCPUs (AMD EPYC)."]}